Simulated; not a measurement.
{"series": "Selective deposition: each precursor, with no inhibitor, on two surfaces. The first is bare Mo(110), and the second is 4H-SiC(0001), with one OH on each top Si atom", "what_changes": "the precursor", "about": "These values are gathered from the members' own records, and the series may have further members that aren't given here. A pair of members is compared in the methods that have both. The methods disagree on it if two put it in opposite orders, each by more than any stated margin, and it's otherwise too close to tell if one is within that margin. Signs are counted likewise. A percentage is null where the mean size is within the margin. Agreement between methods doesn't show that they're right.", "quantities": [{"quantity": "log₁₀ of the precursor's uptake on the first surface over that on the second, at 250 °C", "methods_and_checks": ["Plane-wave PAW DFT, on periodic slabs. Learned potentials quenched any glass and proposed the poses and paths, and r²SCAN+rVV10 refined the lowest, so it gives the structures, bond lengths and charges. The other functionals' energies are single points on those structures, with hybrids only where the slab has a gap. A lower pose or path may exist, and only a few sorts of first reaction were searched. Rates are by transition-state theory, with the precursor at 10 Pa, and some vibrations only estimated. They can't exceed the collisions, so methods that reach that limit agree whatever their barriers. The precursor's uptake is how often an empty site gains it for at least a second. Where the bound molecule stays that long, every collision is assumed to count, less any that a calculated saddle before that state turns back. Otherwise it's the collisions times the chance of its likeliest reaction that leaves its central atom there. It has a range where a product can fall back or carry that atom off, or where the whole molecule, if it ignored its neighbours, would fill most sites but leaves within a second, as the further step that uses that state up takes a second or no time. Where r²SCAN+rVV10 has a by-product leave within that second, its calculated exit is the further step, and gives no range. A method that gives a member such a range has no value for it, so the tallies leave it out, and can overstate the agreement. An H that splits off on a metal is assumed not to return. rev-vdW-DF2 and optB88-vdW are close kin, so their agreement shows little. A star marks what is bound to the surface, and ·H a molecule or ligand that has taken up a hydrogen. This method's transition states missed our check against measurements: r²SCAN+rVV10 put 18 of 19, mostly of small molecules on silicon and metals, lower against the gas than experiments do, and was off by 0.38 eV on average (76% of their mean size, or 3.7 decades in a rate at 250 °C), and rev-vdW-DF2 by 0.30 eV (59%). A second check judged r²SCAN+rVV10's mean errors by pass marks that we fixed beforehand. Its measurements are mostly of small molecules, and its desorptions mostly of weakly bound ones, near 200 K. The 55 free-energy barriers to desorption from metals were 22% off, mostly too high, which passes, but is no better than guessing one value for all (rev-vdW-DF2 was 30% off, mostly too low, and misses). Without Au and Ag r²SCAN+rVV10's error is 32%, which would miss. The 31 on bare oxides and graphite were 18% off, which passes (rev-vdW-DF2 was 29% off, and misses). The 20 prefactors of desorption were 1.5 decades off, mostly too high, which only just passes, but is no better than guessing one value for all. The 16 free-energy barriers to a first reaction on metals were 26% off, mostly too low, which misses (rev-vdW-DF2 was 26% off, mostly too low, and misses). The 14 free-energy barriers to a layer's decomposition on metals were 51% off, mostly too high, which misses, and is no better than guessing one value for all (rev-vdW-DF2 was 50% off, and misses). The worst was four times too high, in a perfect layer that left its fragments no free site, and 3 more layers gave no value. The 10 chances that a precursor reacts at a collision were 4.2 decades off, too high in 8, which misses, and is no better than guessing one value for all (rev-vdW-DF2 was 4.0 decades off, too high in 8, and misses). About half of those references are our estimates from the dose that saturates a face, whereas the calculation is for its best site. The 12 chances that H₂ or CH₄ reacts at a collision with a metal were 1.6 decades off, too high in 12, which passes (rev-vdW-DF2 was 1.0 decades off, too high in 10, and passes). The 43 full layers' densities were 27% off, which misses. On metals the outcome was right for 42 of 43 molecules that react on heating, and 18 of 27 that leave whole, which misses. Another 5 of its slowest cases hadn't ended. No rate was checked for a precursor of Mo, Ru or Hf, on a native oxide, or for any precursor on a layer. Such calculations failed our test of whether they predict a measured selectivity. A kinetic rule, which we fixed beforehand, turned their energies into a call of growth on one surface, on the other, or with no selectivity. It was right for 22 of 50 published cases (44%), where always saying “no selectivity” is right for 25. Of the 25 selective cases it got 6 and had 3 backwards, and it called 9 of the other 25 selective. Where all the functionals agreed it was right for 19 of 38. On 24 further cases it got 11, as does that same guess. This tests the slabs, the energies and that rule together, and says nothing of any one energy's accuracy. The simpler comparisons of rates that are given here weren't tested themselves, and neither they nor the methods' agreement should be read as a forecast of whether or where a film grows. Each surface is one small, ideal patch, which is taken to stay as it is. A rate is that of the most reactive site that was found, however scarce, so a face with few such sites can seem as reactive as one with many. Steps, grain boundaries, dirt, later reactions, the precursor's decomposition in the gas and the growth of nuclei are left out, so a ratio of first steps' rates isn't a film's selectivity."], "members": [{"member": "Mo(CO)₆ [hexacarbonylmolybdenum]", "note": "By r²SCAN+rVV10, on Mo(110) the precursor binds by 5.4 eV and stays, and is assumed to be taken up at every collision, which is an upper limit, as any barrier on its way in is left out. On Mo(110) its bound state already has a bond far longer than in the gas, and so is partly reacted. On hydroxylated SiC the precursor is taken up by reacting (Mo(CO)₆ → Mo(CO)₅* + CO), at under 10^-10 s⁻¹. Its calculated uptake is at least tenfold faster on Mo(110) by all 3 methods. Its binding on Mo(110) has these doubts. The bound molecule has a bond far longer than in the gas (Mo–C, by 22%), so it's only loosely called whole.", "r²SCAN+rVV10": 14.7, "rev-vdW-DF2": 15.9, "optB88-vdW": 13.3}, {"member": "MoCl₅ [molybdenum pentachloride]", "note": "By r²SCAN+rVV10, on Mo(110) the precursor binds by 6.8 eV and stays, and is assumed to be taken up at every collision, which is an upper limit, as any barrier on its way in is left out. On hydroxylated SiC the precursor is taken up by reacting (O–H* + MoCl₅ → O–MoCl₄* + HCl), at very roughly 10^-6 s⁻¹. On hydroxylated SiC the top is approximate, so the rate is rough. On hydroxylated SiC part of that reaction's way has no calculated top, so the rate may be too high. Its calculated uptake is at least tenfold faster on Mo(110) by all 3 methods. Its binding on Mo(110) has these doubts. The search for poses also met a reacted state (MoCl₅ → MoCl₃* + Cl* + Cl*) at about -7.7 eV in r²SCAN+rVV10, below the bound molecule and every product on the surface that is given. No path to it is given, so the molecule may be held more firmly than these values and rates suggest. Its reaction on hydroxylated SiC has these doubts. Its saddle is DFT's version of a proposed path's top, and wasn't joined to the reactants and the product, so a higher one may lie on the way.", "r²SCAN+rVV10": 10.3, "rev-vdW-DF2": 11.0, "optB88-vdW": 9.1}, {"member": "MoF₆ [molybdenum hexafluoride]", "note": "By r²SCAN+rVV10, on Mo(110) the precursor binds by 3.4 eV and stays, and is assumed to be taken up at every collision, which is an upper limit, as any barrier on its way in is left out. On hydroxylated SiC the precursor is taken up by reacting (O–H* + MoF₆ → O–MoF₅* + HF), at very roughly 10^-6 s⁻¹. On hydroxylated SiC the top is approximate, so the rate is rough. On hydroxylated SiC part of that reaction's way has no calculated top, so the rate may be too high. Its calculated uptake is at least tenfold faster on Mo(110) by all 3 methods. Its binding on hydroxylated SiC has these doubts. In r²SCAN+rVV10 the bound molecule closes the slab's gap, so part of an electron has probably moved between them, and the binding may depend more than usual on the cell and the functional. Its reaction on hydroxylated SiC has these doubts. Its saddle is DFT's version of a proposed path's top, and wasn't joined to the reactants and the product, so a higher one may lie on the way.", "r²SCAN+rVV10": 9.8, "rev-vdW-DF2": 12.3, "optB88-vdW": 10.8}, {"member": "MoOCl₄ [tetrachlorooxomolybdenum]", "note": "By r²SCAN+rVV10, on Mo(110) the precursor is taken up by reacting (MoOCl₄ → MoOCl₃* + Cl*), at about 10^4 s⁻¹. On Mo(110) DFT didn't search for a barrier on the way to that path's start, so the rate may be too high. On hydroxylated SiC the precursor is taken up by reacting (O–H* + MoOCl₄ → O–MoOCl₃* + HCl), at about 10^-7 s⁻¹. On hydroxylated SiC part of that reaction's way has no calculated top, so the rate may be too high. Its calculated uptake is at least tenfold faster on Mo(110) by all 3 methods. Its binding on Mo(110) has these doubts. No bound state of the whole molecule was found. The search for poses also met a reacted state (MoOCl₄ → MoOCl* + Cl* + Cl* + Cl*) at about -8.4 eV in r²SCAN+rVV10, below the bound molecule and every product on the surface that is given. No path to it is given, so the molecule may be held more firmly than these values and rates suggest. Its reaction on Mo(110) has these doubts. Its binding on hydroxylated SiC has these doubts. In r²SCAN+rVV10 the bound molecule closes the slab's gap, so part of an electron has probably moved between them, and the binding may depend more than usual on the cell and the functional. Its reaction on hydroxylated SiC has these doubts. A stretch of its way has no located saddle, and a higher one may lie there. ", "r²SCAN+rVV10": 10.9, "rev-vdW-DF2": 12.1, "optB88-vdW": 10.0}, {"member": "MoO₂Cl₂ [dichlorodioxomolybdenum]", "note": "By r²SCAN+rVV10, on Mo(110) the precursor binds by 5.1 eV and stays, and is assumed to be taken up at every collision, which is an upper limit, as any barrier on its way in is left out. On Mo(110) its bound state already has a bond far longer than in the gas, and so is partly reacted. On hydroxylated SiC the precursor is taken up by reacting (O–H* + MoO₂Cl₂ → O–MoO₂Cl* + HCl), at very roughly 10^-5 s⁻¹. On hydroxylated SiC the top is approximate, so the rate is rough. On hydroxylated SiC part of that reaction's way has no calculated top, so the rate may be too high. Its calculated uptake is at least tenfold faster on Mo(110) by all 3 methods. Its binding on Mo(110) has these doubts. The bound molecule has a bond far longer than in the gas (Mo–Cl, by 27%), so it's only loosely called whole. The single point of the bound molecule has a force of 0.18 eV/Å, where the run that made its structure had 0.02. That run had no spin, and the single point has moments. Its reaction on hydroxylated SiC has these doubts. Its saddle is DFT's version of a proposed path's top, and wasn't joined to the reactants and the product, so a higher one may lie on the way.", "r²SCAN+rVV10": 9.1, "rev-vdW-DF2": 10.6, "optB88-vdW": 9.2}]}, {"quantity": "the precursor's binding energy on the first clean surface less that on the second, in eV, which is negative where the first binds it more strongly"}]}